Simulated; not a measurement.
{"formula": "BaMgAl2Sn", "space_group": "Imm2", "property": "orbital make-up of the electronic states", "method": {"name": "r²SCAN, with Löwdin's projections of the states", "program": "our DFT code", "known_error": "In our tests on 61 crystals, our DFT code and VASP agreed within 0.05 eV on a centre and 1 point on a share nine times in ten, but another choice of orbitals often changes a share by 10 to 60% of itself, and typically moves a centre by 0.1 eV, or by 0.3 for an early metal's d and 0.7 for a metal's p."}, "notes": ["Our DFT code projects the states on free atoms' orbitals, made orthogonal by Löwdin's method, and our own script averages over energy, so counts and shares are approximate.", "A shell's centre is the mean energy of the middle 80% of its filled states, over all its element's atoms, and its marks are the means around their 10% and 90% points. Its count includes its share of the bonds, so a formally empty shell has one too.", "Energies are from the Fermi level, and states are counted down to −17 eV. A shell may have gaps between its marks, so its centre is a mean and needn't be a level. Weight in a distant band can pull a mark far out, and the centre too.", "Densities of states are of both spins, and are converged to about 5%, except beside narrow peaks and in dips. Those at the Fermi level are averaged over about 0.1 eV, so beside a steep edge they take in its tail.", "The rest of the states lies in shells that aren't named, such as most elements' outer s, or in no orbital, as between the atoms. Most metals' empty p shells aren't projected on, so their neighbours' counts and shares take in part of that weight.", "The empty d shell of Ba is projected on for the shares, and not for the counts.", "The d shell of Ba is wide enough to take in part of the neighbours' states, so its weight at the Fermi level can be too high.", "These states are calculated without spin–orbit coupling, which would split Ba 5p and Sn 5p."], "values": {"filled_shells": {"Ba 5p": {"electrons_per_atom": 6.0, "centre_eV": -14.02, "lower_mark_eV": -14.1, "upper_mark_eV": -13.5}, "Al 3p": {"electrons_per_atom": 2.6, "centre_eV": -2.81, "lower_mark_eV": -7.1, "upper_mark_eV": -0.8}, "Sn 5s": {"electrons_per_atom": 1.5, "centre_eV": -7.86, "lower_mark_eV": -8.9, "upper_mark_eV": -3.8}, "Sn 5p": {"electrons_per_atom": 3.5, "centre_eV": -2.62, "lower_mark_eV": -5.6, "upper_mark_eV": -0.9}}, "states_at_the_fermi_level_per_eV_per_atom": 0.25, "mean_states_per_eV_per_atom_in_ranges_from_the_fermi_level": {"−1.5 to 0 eV": 0.36, "−0.3 to 0 eV": 0.25, "0 to 0.3 eV": 0.3, "0 to 1.5 eV": 0.43}, "shares_at_the_fermi_level_percent": {"Al 3p": 37, "Ba 5d": 20, "Sn 5p": 17, "Sn 5s": 4, "the rest": 22}, "states_at_the_fermi_level_per_eV_per_atom_of_its_element": {"Ba 5d": 0.25, "Al 3p": 0.24, "Sn 5s": 0.049, "Sn 5p": 0.22}}, "structure": {"cell": {"a": 4.738, "b": 4.778, "c": 11.722}, "sites": [["Ba", "2a", 0, 0, 0], ["Mg", "2b", 0, 0.5, 0.2535], ["Al", "2a", 0, 0, 0.3776], ["Al", "2b", 0, 0.5, 0.7579], ["Sn", "2a", 0, 0, 0.6136]], "relaxed_in": "r²SCAN", "starting_structure": "a calculated one from the Alexandria database"}, "ground_state": {"method": "r²SCAN", "program": "our DFT code", "energy_above_hull_meV_per_atom": 69, "magnetic_order": "none"}, "notes_on_the_results": {"notes": ["Within 1.5 eV of the Fermi level the density of states, per eV and atom and averaged over about 0.1 eV, is highest (0.71) at the lower end of that range. Within 1.5 eV of the Fermi level it is lowest (0.20) at −0.40 eV."]}, "run_times": {"this_property": ["Our DFT code, r²SCAN single point with density of states, 2 runs (5 atoms, 8×8×8 k-mesh, 15×15×15 k-mesh for the density of states): 15 to 21 s each on 16 vCPUs (AMD EPYC).", "Of these, the runs added for the analysis of the shells (methods run: r²SCAN) used 4.0 vCPU-minutes.", "Of these, the runs added for the analysis of the Fermi level (methods run: r²SCAN) used 5.6 vCPU-minutes.", "A calculation may also rest on runs that weren't added for it."]}}